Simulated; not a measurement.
{"formula": "PtSn4", "space_group": "Ccce", "property": "Raman spectrum", "method": {"name": "harmonic modes at Γ, from force constants by perturbation theory in r²SCAN", "program": "The DFT code, with our own scripts for the modes and their symmetries", "known_error": "In our tests on 8 metals, half of 23 measured Raman lines were met within 2.1%, but three were 13 to 15% off."}, "notes": ["The lines' areas aren't calculated.", "The k-points can move a metal's low modes far: in our tests a denser mesh raised one by half in one metal, and made a large imaginary one real in another.", "The values leave out spin–orbit coupling.", "The remaining notes are on the crystal's structure and ground state.", "r²SCAN puts grey tin, the reference for Sn, about 0.1 eV per atom too far below white tin, the metal (against the real difference in Mehl et al., arXiv:2010.07168). So a metal's formation energy can be about 0.1 eV too high for each Sn atom, as our fit to measured intermetallics also finds, with a wide scatter. That changes its energy above the hull only where elemental Sn is a competing phase."], "caution": "Some of these results are doubtful; see the notes after them.", "values": {"lines_allowed_by_symmetry": 15, "strongest_line_cm-1": null, "strongest_line_percent_of_area": null, "strongest_line_efficiency_1e-9_per_cm_per_sr": null, "total_efficiency_1e-9_per_cm_per_sr": null, "lines": [{"frequency_cm-1": 49, "symmetry": "B3g", "kinetic_energy_and_motion": "Sn 99%"}, {"frequency_cm-1": 64, "symmetry": "B1g", "kinetic_energy_and_motion": "Sn 86%"}, {"frequency_cm-1": 66, "symmetry": "B2g", "kinetic_energy_and_motion": "Pt 67%, Sn 33%"}, {"frequency_cm-1": 79, "symmetry": "B2g", "kinetic_energy_and_motion": "Sn 95%"}, {"frequency_cm-1": 83, "symmetry": "B3g", "kinetic_energy_and_motion": "Pt 64%, Sn 36%"}, {"frequency_cm-1": 88, "symmetry": "Ag", "kinetic_energy_and_motion": "Sn 100%"}, {"frequency_cm-1": 90, "symmetry": "B1g", "kinetic_energy_and_motion": "Sn 51%, Pt 49%"}, {"frequency_cm-1": 96, "symmetry": "B3g", "kinetic_energy_and_motion": "Sn 100%"}, {"frequency_cm-1": 113, "symmetry": "B1g", "kinetic_energy_and_motion": "Sn 82%, Pt 18%"}, {"frequency_cm-1": 113, "symmetry": "Ag", "kinetic_energy_and_motion": "Sn 100%"}, {"frequency_cm-1": 140, "symmetry": "B3g", "kinetic_energy_and_motion": "Sn 65%, Pt 35%"}, {"frequency_cm-1": 140, "symmetry": "B2g", "kinetic_energy_and_motion": "Sn 74%, Pt 26%"}, {"frequency_cm-1": 146, "symmetry": "B2g", "kinetic_energy_and_motion": "Sn 98%"}, {"frequency_cm-1": 146, "symmetry": "Ag", "kinetic_energy_and_motion": "Sn 100%"}, {"frequency_cm-1": 150, "symmetry": "B1g", "kinetic_energy_and_motion": "Sn 81%, Pt 19%"}], "optical_modes_by_where_symmetry_allows_them": {"Raman": "3Ag + 4B1g + 4B2g + 4B3g", "infrared": "3B1u + 3B2u + 3B3u", "neither Raman nor infrared": "3Au"}}, "structure": {"origin_choice": 2, "cell": {"a": 6.464, "b": 11.515, "c": 6.435}, "sites": [["Pt", "4a", 0, 0.25, 0.25], ["Sn", "16i", 0.1679, 0.1241, 0.5848]], "relaxed_in": "r²SCAN", "starting_structure": "a measured one from the Crystallography Open Database"}, "ground_state": {"method": "r²SCAN", "program": "dft", "energy_above_hull_meV_per_atom": 43, "magnetic_order": "none"}, "notes_on_the_results": {"notes": ["In r²SCAN the crystal has no gap, so any laser would be in resonance.", "A separate calculation of its harmonic spectrum, by frozen waves, found no imaginary mode at its own wavevectors."]}, "run_times": {"this_property": ["r²SCAN DFPT Γ-point phonons with their ground state (10 atoms, 448 k-points): 21 min on 16 vCPUs (Intel Xeon)."]}}